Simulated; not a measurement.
{"step": "Al(CH3CH(CH2)CH3)(EtCp)* → Al(EtCp)* + CH3CH(CH2)CH3*", "abbreviations": {"CH3CH(CH2)CH3": "isobutyl, C4H9", "EtCp": "ethylcyclopentadienyl, C7H9"}, "face": "RuAl(110)", "about": "Part of a network of reactions for the thermal atomic layer deposition of RuAl on itself. The slab was cut from the crystal at rev-vdW-DF2's lattice (a = 2.993 Å), and is 6.3 Å thick, with its lowest 50% of atoms held and Al and Ru outermost. In rev-vdW-DF2 its surface energy is 42% above that of the lowest face that was tried, (100), at chemical potentials midway between those of the film's equilibria with its two neighbouring solids. In rev-vdW-DF2's tests of this slab with Cl, CO and an adatom, a finer k-mesh than the energies' moved an energy of adsorption by up to 0.007 eV (0.4%), a wider cell (where the site was the same) by 0.01 eV (0.6%), and more held layers by 0.05 eV (2.7%), where the percentages are of those energies' mean size. The clean slab has no moment in rev-vdW-DF2, but r²SCAN+rVV10 has a magnetic state that is 1 meV an atom lower, which isn't used.", "method": "Plane-wave PAW DFT in our DFT code. rev-vdW-DF2 made the structures and vibrations, from starts that learned potentials proposed, and r²SCAN+rVV10, optB88-vdW and RPBE are single points on those structures. optB88-vdW is close kin to rev-vdW-DF2, so their agreement shows little, and RPBE has no dispersion, so it binds large fragments too weakly. A star marks what is adsorbed. Each fragment is alone in its cell on a clean face, where a film that grows is crowded and rough. Energies are electronic, with no zero-point energy unless they say so. The slab is Al56Ru56, with its lowest 56 atoms held, in a cell of 1.77 nm² by 25 Å, with a dipole correction. Its k-mesh is 2×2 shifted for structures and 3×3 shifted for energies, which are extrapolated from a Gaussian smearing of 0.2 eV. Each energy had a search for lower electronic states. rev-vdW-DF2's also tested for a magnet, and the other methods have spin only where it found one. Wavenumbers are with the slab held still, so by the reduced mass the stretch of a bond to one of its atoms is too low, by up to about half where that atom is much the lighter. Reactants and products are each at their lowest found, and apart, from runs that aren't among those timed here. Atoms count as bonded within 1.22 times the sum of their covalent radii plus 0.1 Å, and hollows of different stacking aren't told apart.", "search": "The learned potential PET-MAD began 18 scans and 40 guesses with the bonds half made, and refined the lowest, which it also tried at 24 other places. Another learned potential climbed from 32 copies of the lowest tops. DFT tried 3 of the lowest paths, and a lower one may exist. Moves between sites and conformers are taken to be faster than the step. One calculator jumped between all these structures, which is the likely cause of any warning on its trajectory's energy.", "known_errors": ["Against 15 barriers of small molecules on Ru, Rh, Ir and NiAl, derived from measurements (three are those of functionals that match molecular beams, one of them RPBE), the mean absolute error was 0.41 eV (46% of the mean size) in rev-vdW-DF2, 0.50 (55%) in r²SCAN+rVV10, 0.35 (39%) in optB88-vdW and 0.16 (18%) in RPBE. On average rev-vdW-DF2 put the 7 from the gas 0.56 eV (77%) too low, the 5 splittings on the surface 0.29 eV (31%) too low and the 3 recombinations 0.28 eV (22%) too high. In rev-vdW-DF2, 29 differences between them of over 0.2 eV (0.87 on average) were 58% off, and 86% had the right sign. So rev-vdW-DF2 missed our pass mark (0.2 eV and 25%, with differences under 50% off and 85% right in sign). RPBE met it. Trends between faces are barely tested. No measured case had a halogen, a precursor or a large ligand, or was on Mo or a silicide.", "In all 26 whole reactions that were checked against tabulated enthalpies (of metal halides, carbonyls and RuO₄), all four methods put the way from the gaseous precursor to the film too far uphill, by a mean 1.6 to 1.9 eV a molecule (47% to 57% of the mean size). Their spread doesn't show this error, and how it's shared among the steps is unknown.", "A random 162 steps were searched again on PET-MAD alone, about three times as hard and from another seed. In rev-vdW-DF2 its top was over 0.1 eV lower (about 14% of a typical barrier) in 24, and that much higher in 11. Only 10 of the lower ones were converged saddles that lead to the products, and those were at most 0.5 eV lower.", "As a test of the program alone, VASP made r²SCAN+rVV10 single points on the same structures for 1099 steps of smaller fragments without spin. Its barriers differed from our DFT code's by a mean 0.004 eV (0.6% of their mean size), and by at most 0.03."], "outcome": "The top is a saddle that was converged on DFT's forces, with a negative curvature along its mode. DFT relaxations from its two sides gave the structures before and after it. Those could stop at 0.05 eV/Å, so either may be a shelf and no true minimum.", "top_above_the_reactants_eV": {"rev-vdW-DF2": 0.57, "r²SCAN+rVV10": 0.61, "optB88-vdW": 0.61, "RPBE": 0.65, "range": "0.08 eV, 13% of their mean size (0.04 eV without RPBE)"}, "reaction_energy_eV": {"rev-vdW-DF2": 0.01, "r²SCAN+rVV10": -0.23, "optB88-vdW": 0.03, "RPBE": -0.32, "range": "0.35 eV, 237% of their mean size (0.26 eV without RPBE)", "signs": "too near zero to tell"}, "rates": {"about": "By transition-state theory, at kT/h over the highest in free energy of the top and the two sides, with no tunnelling, diffusion or count of equivalent paths. Where two fragments meet, a constant is per site, and is to be multiplied by both coverages. The adsorbate's atoms vibrate harmonically on a rigid slab, with imaginary modes and those under 50 cm⁻¹ raised to that, which understates the entropy of what is loosely bound.", "°C": [200, 300, 400], "forward": {"rev-vdW-DF2_zero_point_change_to_the_top_eV": 0.0, "rev-vdW-DF2_prefactor_over_the_top_at_300_°C_per_s": "1.8e+12", "log10_rate_constant_per_s": {"rev-vdW-DF2": [6.2, 7.3, 8.0], "r²SCAN+rVV10": [5.8, 6.9, 7.7], "optB88-vdW": [5.8, 6.9, 7.7], "RPBE": [5.4, 6.6, 7.4], "range": [0.8, 0.7, 0.6], "range_without_RPBE": [0.4, 0.4, 0.3]}}, "backward": {"rev-vdW-DF2_zero_point_change_to_the_top_eV": -0.01, "rev-vdW-DF2_prefactor_over_the_top_at_300_°C_per_s": "7.0e+11", "log10_rate_constant_per_s": {"rev-vdW-DF2": [6.0, 7.0, 7.7], "r²SCAN+rVV10": [3.0, 4.5, 5.6], "optB88-vdW": [5.7, 6.8, 7.6], "RPBE": [1.6, 3.4, 4.7], "range": [4.4, 3.6, 3.0], "range_without_RPBE": [3.0, 2.5, 2.1]}}}, "in_rev-vdW-DF2": {"apart": {"Al(CH3CH(CH2)CH3)(EtCp)*": "Al to 2 Al and 2 Ru; C to 1 Ru (×4); C to 1 Al", "Al(EtCp)*": "Al to 2 Al and 2 Ru", "CH3CH(CH2)CH3*": "C to 1 Al and 2 Ru; H to 1 Ru (×2); C to 1 Ru"}, "along_the_path": {"before": {"eV_against_the_top_on_the_structures_mesh": -0.3, "parting_Al1–C2_Å": 2.0, "bonded": "Al to 1 Al and 2 Ru; C to 1 Ru (×4)"}, "top": {"eV_against_the_top_on_the_structures_mesh": 0.0, "parting_Al1–C2_Å": 2.48, "bonded": "Al to 1 Al and 2 Ru; C to 1 Ru (×5)"}, "after": {"eV_against_the_top_on_the_structures_mesh": -0.13, "parting_Al1–C2_Å": 3.05, "bonded": "Al to 1 Al and 2 Ru; C to 2 Ru; H to 1 Ru; C to 1 Ru (×4)"}}, "at_the_top": {"bonds_to_the_slab_Å": {"Al1–Ru(s)": [2.43, 2.47], "Al1–Al(s)": [2.56], "C2–Ru(s)": [2.26], "C22–Ru(s)": [2.39], "C25–Ru(s)": [2.31], "C27–Ru(s)": [2.23], "C29–Ru(s)": [2.24]}, "own_bonds_Å": {"Al1–C2": 2.48, "C2–C5": 1.55, "C5–C7": 1.53, "C5–C11": 1.53, "C15–C19": 1.54, "C19–C22": 1.52, "Al1–C23": 2.06, "C22–C23": 1.53, "C23–C25": 1.53, "C25–C27": 1.43, "C22–C29": 1.43, "C27–C29": 1.48}, "bader_charge_e": 0.24, "bader_charges_e": {"Al1": 1.7, "C2": -0.35, "C5": 0.07, "C7": -0.02, "C11": 0.02, "C15": 0.03, "C19": 0.05, "C22": -0.11, "C23": -0.6, "C25": -0.14, "C27": -0.15, "C29": -0.14}, "work_function_eV": {"clean": 4.91, "with_it": 4.15}, "d_band_centre_of_the_bonded_atoms_when_clean_eV": -0.83, "largest_move_of_a_slab_atom_Å": 0.2, "wavenumbers_cm-1": "90i 52 66 71 78 96 121 133 147 162 168 201 225 239 259 275 293 314 321 354 380 385 397 443 514 558 566 577 613 716 767 774 790 796 840 878 880 902 909 933 938 951 978 991 1013 1026 1037 1044 1107 1124 1145 1162 1170 1175 1248 1276 1285 1297 1302 1318 1334 1343 1352 1363 1380 1411 1418 1438 1442 1443 1450 1457 2533 2769 2839 2857 2874 2890 2926 2934 2940 2943 2989 2995 2999 3004 3008 3051 3061 3074", "structure_Å": "Al1 0.00 0.00 1.84; C2 2.28 0.90 2.23; H3 1.65 1.59 2.83; H4 3.16 1.58 2.00; C5 2.82 -0.19 3.19; H6 3.33 -0.97 2.60; C7 1.69 -0.85 3.97; H8 1.14 -0.12 4.59; H9 2.06 -1.64 4.64; H10 0.97 -1.38 3.31; C11 3.85 0.41 4.15; H12 3.40 1.22 4.76; H13 4.70 0.84 3.60; H14 4.25 -0.35 4.84; C15 -3.42 0.69 4.62; H16 -2.42 0.43 5.01; H17 -4.14 0.00 5.09; H18 -3.65 1.71 4.95; C19 -3.49 0.57 3.09; H20 -3.22 -0.46 2.80; H21 -4.54 0.71 2.76; C22 -2.61 1.58 2.38; C23 -1.10 1.55 2.64; H24 -0.97 1.46 3.74; C25 -0.65 2.97 2.28; H26 0.28 3.35 2.70; C27 -1.80 3.80 2.19; H28 -1.83 4.82 2.59; C29 -3.01 2.94 2.22; H30 -3.96 3.32 2.61; Al(s) -0.90 1.30 -0.18; Ru(s) -0.92 -1.37 0.00; Ru(s) 1.66 0.42 0.11; Ru(s) -3.31 2.12 0.16; Ru(s) -0.89 3.83 0.15"}}, "notes": ["Whatever has over nine atoms other than H is in a wider cell than the rest. Each energy is taken against its own cell's clean slab."], "doubts": ["Some of these results are doubtful; see the notes after them."], "notes_on_the_results": {"doubts": ["Al(CH3CH(CH2)CH3)(EtCp)* has a ring that lies on the slab, and holds its Al by only one carbon, so it's well on the way to splitting."]}, "run_times": ["a search for a fragment's poses with the learned potential PET-MAD (142 atoms): 1,576 s on 16 vCPUs (AMD EPYC).", "a search for a step's saddles with the learned potential PET-MAD (142 atoms): 3,851 s on 16 vCPUs (AMD EPYC).", "rev-vdW-DF2 search for a saddle and its ends in our DFT code, with the learned potential PET-MAD choosing the steps, 2 runs (142 atoms): 832 to 2,040 s each on 16 vCPUs (AMD EPYC, Intel Xeon).", "rev-vdW-DF2 relaxation of a slab in our DFT code (112 atoms): 59 s on 16 vCPUs (Intel Xeon).", "rev-vdW-DF2 single point on a slab in our DFT code, with a search for lower electronic states, 3 runs (112 to 142 atoms): 43 to 1,091 s each on 16 vCPUs (AMD EPYC, Intel Xeon).", "r²SCAN+rVV10 single point on a slab in our DFT code, with a search for lower electronic states, 2 runs (112 to 142 atoms): 177 to 272 s each on 16 vCPUs (AMD EPYC).", "optB88-vdW single point on a slab in our DFT code, with a search for lower electronic states, 2 runs (112 to 142 atoms): 190 to 302 s each on 16 vCPUs (Intel Xeon).", "RPBE single point on a slab in our DFT code, with a search for lower electronic states, 2 runs (112 to 142 atoms): 69 to 70 s each on 16 vCPUs (AMD EPYC).", "searches for saddles and their ends with a learned potential, and not DFT (142 atoms): 34 s on one shared H100.", "rev-vdW-DF2 force constants of an adsorbate by finite differences in our DFT code, 5 runs (142 atoms): 816 to 3,204 s each on 16 vCPUs (AMD EPYC, Intel Xeon)."]}